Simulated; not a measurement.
{"series": "Capture at the (-1/-2) level of Al_Zr in Hf₀.₅Zr₀.₅O₂ in hafnia's polar orthorhombic form, with Hf and Zr in alternate (001) planes, alone and with a neighbouring defect", "what_changes": "the neighbour", "about": "These values are gathered from the members' own records, and the series may have further members that aren't given here. A pair of members is compared in the methods that have both. The methods disagree on it if two put it in opposite orders, each by more than any stated margin, and it's otherwise too close to tell if one is within that margin. Signs are counted likewise. A percentage is null where the mean size is within the margin. Agreement between methods doesn't show that they're right.", "quantities": [{"quantity": "the level above the valence band, in eV", "methods_and_checks": ["DFT, in supercells of 120 to 224 sites, with the screened hybrid HSE06, r²SCAN with 1/ε∞ of exact exchange (DD-r²SCAN), the middle-range hybrid HISS and plain r²SCAN. Each has its own band edges and its own curves, along the line between the two charges' minima. A small v is a vacancy. HSE06's levels passed their lab check, missing 55 measured ones, mostly in Si, Ge and GaN, by 0.13 eV on average (10% of the gap), while HISS's and r²SCAN's failed it. HSE06's differences within a host missed by 0.14 eV, nearly their own mean size, its only three in oxides were about 0.4 eV too shallow, and no gate oxide or silicon nitride was checked."], "members": [{"member": "Al_Zr–F_O", "note": "It lies on site 1 of O's 4 kinds (1 Hf and 2 Zr at a mean 2.11 Å in the crystal). Its own record has further notes. It's outside the gap in r²SCAN.", "HSE06": 5.5, "DD-r²SCAN": 5.97, "HISS": 6.36, "r²SCAN": 4.65}, {"member": "Al_Zr–Mg_Hf", "note": "-2 is never the stable charge. Its own record has further notes. Its -1 is a form that was reached from a neighbouring charge, 0.24 eV (4% of the gap) under the search's, and other members may have such a form uncounted.", "HSE06": 1.82, "DD-r²SCAN": 1.9, "HISS": 2.29, "r²SCAN": 0.77}, {"member": "Al_Hf–Al_Zr", "note": "-1 is never the stable charge.", "HSE06": 1.11, "DD-r²SCAN": 1.54, "HISS": 1.68, "r²SCAN": 0.44}, {"member": "Al_Zr–Sc_Hf", "note": "-1 is never the stable charge. Its own record has further notes.", "HSE06": 1.32, "DD-r²SCAN": 1.76, "HISS": 1.92, "r²SCAN": 0.61}, {"member": "Al_Zr–Ga_Hf", "note": "-1 is never the stable charge.", "HSE06": 1.12, "DD-r²SCAN": 1.55, "r²SCAN": 0.4}, {"member": "Al_Zr–Y_Hf", "note": "-1 is never the stable charge.", "r²SCAN": 0.57}, {"member": "Al_Zr–Y_Zr", "note": "-1 is never the stable charge. Its own record has further notes.", "HSE06": 1.28, "DD-r²SCAN": 1.71, "HISS": 1.85, "r²SCAN": 0.61}, {"member": "Al_Zr–La_Hf", "note": "-1 is never the stable charge. Its own record has further notes.", "DD-r²SCAN": 1.6, "HISS": 1.74, "r²SCAN": 0.49}, {"member": "Al_Zr–La_Zr", "note": "-1 is never the stable charge.", "HSE06": 1.31, "DD-r²SCAN": 1.68, "r²SCAN": 0.66}, {"member": "Al_Zr–Ta_Hf", "note": "Its own record has further notes.", "HSE06": 5.12, "DD-r²SCAN": 5.58, "HISS": 5.95, "r²SCAN": 4.29}]}, {"quantity": "the mean of the two charges' relaxation energies, in eV", "methods_and_checks": ["DFT, in supercells of 120 to 224 sites, with the screened hybrid HSE06, r²SCAN with 1/ε∞ of exact exchange (DD-r²SCAN), the middle-range hybrid HISS and plain r²SCAN. Each has its own band edges and its own curves, along the line between the two charges' minima. A small v is a vacancy. These missed their lab check: 20 in HSE06, mostly in GaN, were too large by 0.17 eV on average (53% of their mean), as an offset and not a factor, though changes within a host were good to 28%."], "members": [{"member": "Al_Zr–F_O", "note": "It lies on site 1 of O's 4 kinds (1 Hf and 2 Zr at a mean 2.11 Å in the crystal). Its own record has further notes. HSE06's, DD-r²SCAN's, HISS's and r²SCAN's rest on an extended curve.", "HSE06": 0.87, "DD-r²SCAN": 0.94, "HISS": 1.09, "r²SCAN": 0.7}, {"member": "Al_Zr–Mg_Hf", "note": "-2 is never the stable charge. Its own record has further notes. Its -1 is a form that was reached from a neighbouring charge, 0.24 eV (4% of the gap) under the search's, and other members may have such a form uncounted. HSE06's and r²SCAN's rest on an extended curve. In r²SCAN the relaxation energy of Al_Zr–Mg_Hf(-1) is from a calculated point that the curves leave out, where the carrier has partly spread.", "HSE06": 3.61, "DD-r²SCAN": 3.64, "HISS": 4.1}, {"member": "Al_Hf–Al_Zr", "note": "-1 is never the stable charge. HSE06's, DD-r²SCAN's and r²SCAN's rest on an extended curve.", "HSE06": 1.42, "DD-r²SCAN": 1.52, "HISS": 1.64, "r²SCAN": 1.15}, {"member": "Al_Zr–Sc_Hf", "note": "-1 is never the stable charge. Its own record has further notes. HSE06's and r²SCAN's rest on an extended curve.", "HSE06": 1.46, "DD-r²SCAN": 1.52, "HISS": 1.65, "r²SCAN": 1.21}, {"member": "Al_Zr–Ga_Hf", "note": "-1 is never the stable charge. HSE06's, DD-r²SCAN's and r²SCAN's rest on an extended curve.", "HSE06": 1.55, "HISS": 1.81}, {"member": "Al_Zr–Y_Hf", "note": "-1 is never the stable charge. HSE06's and r²SCAN's rest on an extended curve.", "HSE06": 1.41, "DD-r²SCAN": 1.48, "HISS": 1.6, "r²SCAN": 1.16}, {"member": "Al_Zr–Y_Zr", "note": "-1 is never the stable charge. Its own record has further notes. r²SCAN's rests on an extended curve.", "HSE06": 1.41, "DD-r²SCAN": 1.46, "HISS": 1.58, "r²SCAN": 1.21}, {"member": "Al_Zr–La_Hf", "note": "-1 is never the stable charge. Its own record has further notes. HSE06's, DD-r²SCAN's and r²SCAN's rest on an extended curve.", "HSE06": 1.41, "DD-r²SCAN": 1.51, "r²SCAN": 1.14}, {"member": "Al_Zr–La_Zr", "note": "-1 is never the stable charge. r²SCAN's rests on an extended curve.", "HSE06": 1.43, "DD-r²SCAN": 1.49, "HISS": 1.64, "r²SCAN": 1.13}, {"member": "Al_Zr–Ta_Hf", "note": "Its own record has further notes. r²SCAN's rests on an extended curve.", "HSE06": 1.17, "HISS": 1.37, "r²SCAN": 0.97}]}, {"quantity": "the classical barrier to capturing an electron, in eV, where the level is in the gap and the curves give one under 2.5", "methods_and_checks": ["DFT, in supercells of 120 to 224 sites, with the screened hybrid HSE06, r²SCAN with 1/ε∞ of exact exchange (DD-r²SCAN), the middle-range hybrid HISS and plain r²SCAN. Each has its own band edges and its own curves, along the line between the two charges' minima. A small v is a vacancy. These missed their lab check: half of 16 in HSE06 were 0.12 to 2.3 eV where the measured activation energy is under 0.09, so a high one doesn't show that the real capture is slow."], "members": [{"member": "Al_Zr–F_O", "note": "It lies on site 1 of O's 4 kinds (1 Hf and 2 Zr at a mean 2.11 Å in the crystal). Its own record has further notes.", "DD-r²SCAN": 0.09}, {"member": "Al_Zr–Mg_Hf", "note": "-2 is never the stable charge. Its own record has further notes. Its -1 is a form that was reached from a neighbouring charge, 0.24 eV (4% of the gap) under the search's, and other members may have such a form uncounted. HSE06's, DD-r²SCAN's, HISS's and r²SCAN's rest on an extended curve.", "HSE06": 0.03, "DD-r²SCAN": 0.0, "HISS": 0.06, "r²SCAN": 0.01}, {"member": "Al_Hf–Al_Zr", "note": "-1 is never the stable charge."}, {"member": "Al_Zr–Sc_Hf", "note": "-1 is never the stable charge. Its own record has further notes."}, {"member": "Al_Zr–Ga_Hf", "note": "-1 is never the stable charge. HSE06's is over 2.5."}, {"member": "Al_Zr–Y_Hf", "note": "-1 is never the stable charge."}, {"member": "Al_Zr–Y_Zr", "note": "-1 is never the stable charge. Its own record has further notes."}, {"member": "Al_Zr–La_Hf", "note": "-1 is never the stable charge. Its own record has further notes. HSE06's is over 2.5."}, {"member": "Al_Zr–La_Zr", "note": "-1 is never the stable charge."}, {"member": "Al_Zr–Ta_Hf", "note": "Its own record has further notes.", "DD-r²SCAN": 0.08}]}, {"quantity": "the classical barrier to capturing a hole, in eV, where the level is in the gap and the curves give one under 2.5", "methods_and_checks": ["DFT, in supercells of 120 to 224 sites, with the screened hybrid HSE06, r²SCAN with 1/ε∞ of exact exchange (DD-r²SCAN), the middle-range hybrid HISS and plain r²SCAN. Each has its own band edges and its own curves, along the line between the two charges' minima. A small v is a vacancy. These missed their lab check: half of 16 in HSE06 were 0.12 to 2.3 eV where the measured activation energy is under 0.09, so a high one doesn't show that the real capture is slow."], "members": [{"member": "Al_Zr–F_O", "note": "It lies on site 1 of O's 4 kinds (1 Hf and 2 Zr at a mean 2.11 Å in the crystal). Its own record has further notes. HSE06's is over 2.5."}, {"member": "Al_Zr–Mg_Hf", "note": "-2 is never the stable charge. Its own record has further notes. Its -1 is a form that was reached from a neighbouring charge, 0.24 eV (4% of the gap) under the search's, and other members may have such a form uncounted. r²SCAN's rests on an extended curve."}, {"member": "Al_Hf–Al_Zr", "note": "-1 is never the stable charge. HSE06's, DD-r²SCAN's, HISS's and r²SCAN's rest on an extended curve.", "HSE06": 0.01, "DD-r²SCAN": 0.0, "HISS": 0.0, "r²SCAN": 0.08}, {"member": "Al_Zr–Sc_Hf", "note": "-1 is never the stable charge. Its own record has further notes. HSE06's, DD-r²SCAN's, HISS's and r²SCAN's rest on an extended curve.", "HSE06": 0.0, "DD-r²SCAN": 0.02, "HISS": 0.01, "r²SCAN": 0.06}, {"member": "Al_Zr–Ga_Hf", "note": "-1 is never the stable charge. HSE06's, DD-r²SCAN's and r²SCAN's rest on an extended curve.", "HSE06": 0.02, "DD-r²SCAN": 0.0, "HISS": 0.0}, {"member": "Al_Zr–Y_Hf", "note": "-1 is never the stable charge. HSE06's, DD-r²SCAN's, HISS's and r²SCAN's rest on an extended curve.", "HSE06": 0.0, "DD-r²SCAN": 0.02, "HISS": 0.01, "r²SCAN": 0.06}, {"member": "Al_Zr–Y_Zr", "note": "-1 is never the stable charge. Its own record has further notes. DD-r²SCAN's, HISS's and r²SCAN's rest on an extended curve.", "HSE06": 0.0, "DD-r²SCAN": 0.03, "HISS": 0.02, "r²SCAN": 0.05}, {"member": "Al_Zr–La_Hf", "note": "-1 is never the stable charge. Its own record has further notes. HSE06's, DD-r²SCAN's, HISS's and r²SCAN's rest on an extended curve.", "HSE06": 0.0, "DD-r²SCAN": 0.01, "HISS": 0.0, "r²SCAN": 0.07}, {"member": "Al_Zr–La_Zr", "note": "-1 is never the stable charge. HSE06's, DD-r²SCAN's, HISS's and r²SCAN's rest on an extended curve.", "HSE06": 0.0, "DD-r²SCAN": 0.05, "HISS": 0.03, "r²SCAN": 0.01}, {"member": "Al_Zr–Ta_Hf", "note": "Its own record has further notes. HSE06's is over 2.5."}]}]}